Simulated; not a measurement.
{"formula": "SrZnAsCl", "space_group": "R-3m", "property": "orbital make-up of the electronic states", "method": {"name": "r²SCAN+rVV10, with Löwdin's projections of the states", "program": "our DFT code", "known_error": "In our tests on 61 crystals, our DFT code and VASP agreed within 0.05 eV on a centre and 1 point on a share nine times in ten, but another choice of orbitals often changes a share by 10 to 60% of itself, and typically moves a centre by 0.1 eV, or by 0.3 for an early metal's d and 0.7 for a metal's p."}, "notes": ["Our DFT code projects the states on free atoms' orbitals, made orthogonal by Löwdin's method, and our own script averages over energy, so counts and shares are approximate.", "A shell's centre is the mean energy of the middle 80% of its filled states, over all its element's atoms, and its marks are the means around their 10% and 90% points. Its count includes its share of the bonds, so a formally empty shell has one too.", "In our tests against measurement (in arXiv:1505.05245 and arXiv:2007.11150), r²SCAN put the d states of Zn and Cd 1.6 to 3.2 eV too high.", "Energies are from the valence-band top, and states are counted down to −17 eV. A shell may have gaps between its marks, so its centre is a mean and needn't be a level. Weight in a distant band can pull a mark far out, and the centre too.", "The shares of the highest filled and the lowest empty state are means over any states that are degenerate with them. Those within 0.3 eV can differ, since a flatter band nearby can outweigh that state.", "The empty d shell of Sr is projected on for the shares, and not for the counts.", "The d shell of Sr is wide enough to take in part of the neighbours' states, so its weight in the filled states can be too high."], "caution": "Some of these results are doubtful; see the notes after them.", "structure": {"cell": {"a": 4.254, "c": 38.349}, "sites": [["Sr", "6c", 0, 0, 0.094], ["Zn", "6c", 0, 0, 0.3092], ["As", "6c", 0, 0, 0.3762], ["Cl", "6c", 0, 0, 0.2013]], "relaxed_in": "r²SCAN+rVV10", "starting_structure": "a calculated one from the Alexandria database"}, "values": {"filled_shells": {"Zn 3d": {"electrons_per_atom": 10.0, "centre_eV": -6.99, "lower_mark_eV": -7.2, "upper_mark_eV": -6.7}, "As 4s": {"electrons_per_atom": 1.8, "centre_eV": -10.58, "lower_mark_eV": -11.3, "upper_mark_eV": -6.6}, "As 4p": {"electrons_per_atom": 4.8, "centre_eV": -2.29, "lower_mark_eV": -5.1, "upper_mark_eV": -0.7}, "Cl 3p": {"electrons_per_atom": 5.7, "centre_eV": -4.16, "lower_mark_eV": -4.8, "upper_mark_eV": -3.6}}, "shares_within_0.3_eV_of_the_valence_band_top_percent": {"As 4p": 82, "Sr 4d": 9, "Zn 3d": 4, "Cl 3p": 2, "the rest": 3}, "shares_within_0.3_eV_of_the_conduction_band_bottom_percent": {"As 4s": 12, "Sr 4d": 7, "As 4p": 6, "the rest": 75}, "shares_of_the_highest_filled_state_percent": {"As 4p": 83, "Sr 4d": 9, "Zn 3d": 4, "Cl 3p": 2, "the rest": 2}, "shares_of_the_lowest_empty_state_percent": {"As 4s": 14, "Sr 4d": 7, "the rest": 79}}, "ground_state": {"method": "r²SCAN+rVV10", "program": "our DFT code", "energy_above_hull_meV_per_atom": 50, "magnetic_order": "none"}, "notes_on_the_results": {"notes": ["The rest of the states lies in shells that aren't named, such as most elements' outer s, or in no orbital, as between the atoms. At the conduction-band bottom it is so large that the named shells are a poor description. Most metals' empty p shells aren't projected on, so their neighbours' counts and shares take in part of that weight.", "The remaining notes are on the crystal's structure and ground state.", "At its size, the gap in r²SCAN+rVV10 is typically 20 to 40% too narrow, by our tests, and can be under half the real one."]}, "run_times": {"this_property": ["Our DFT code, r²SCAN+rVV10 single point with density of states, 2 runs (8 atoms, 8×8×8 k-mesh, 15×15×15 k-mesh for the density of states): 41 s each on 16 vCPUs (Intel Xeon).", "Of these, the runs added for the analysis of the shells (methods run: r²SCAN+rVV10) used 11 vCPU-minutes.", "Of these, the runs added for the analysis of the band edges (methods run: r²SCAN+rVV10) used 11 vCPU-minutes.", "A calculation may also rest on runs that weren't added for it."]}}